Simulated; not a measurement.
{"formula": "Nb2V4W3", "space_group": "P-3m1", "property": "plasma frequency and Fermi velocity", "method": {"name": "r²SCAN", "program": "The DFT code and BoltzTraP2 26.3.1", "known_error": "In our tests on 28 metals, its plasma frequencies missed the measured ones by 13% in the median and were mostly too high, most of all in the magnets Fe and FeSn, at 1.7 and 2.6 times the measured."}, "notes": ["BoltzTraP2 interpolated the bands from 9470 irreducible k-points. The sums over the Fermi surface are at 300 K, without spin–orbit coupling. The plasma frequency is Drude's, unscreened. All electrons are taken to have one mean free path λ, which isn't calculated. Correlations that make electrons heavier are left out."], "structure": {"cell": {"a": 4.415, "c": 8.058}, "sites": [["Nb", "2d", "1/3", "2/3", 0.2168], ["V", "2c", 0, 0, 0.3343], ["V", "2d", "1/3", "2/3", 0.8871], ["W", "1a", 0, 0, 0], ["W", "2d", "1/3", "2/3", 0.5567]], "relaxed_in": "r²SCAN", "starting_structure": "a calculated one from the Alexandria database"}, "values": {"plasma_frequency_eV": 6.26, "rms_fermi_velocity_1e5_m_per_s": 4.44, "resistivity_times_mean_free_path_1e-16_ohm_m2": 6.28, "lowest_plasma_frequency_eV": 5.99, "highest_plasma_frequency_eV": 6.39, "resistivity_times_mean_free_path_along_best_axis_1e-16_ohm_m2": 5.95, "resistivity_times_mean_free_path_along_worst_axis_1e-16_ohm_m2": 7.08}, "ground_state": {"method": "r²SCAN", "program": "dft", "energy_above_hull_meV_per_atom": 70, "magnetic_order": "none"}, "notes_on_the_results": {"notes": ["The plasma frequency is 6.39 eV in the ab plane and 5.99 along c, with a root mean square of 6.26. On their own k-mesh, these sums have 1.15 states per eV and atom at the Fermi level.", "The resistivity times λ is 5.95 × 10⁻¹⁶ Ω m² in the ab plane and 7.08 along c, with a harmonic mean of 6.28."]}, "run_times": {"this_property": ["r²SCAN single point with band energies (9 atoms, 375 k-points, bands at 76 k-points): 16 s on 4 vCPUs (AMD EPYC).", "r²SCAN single point with band energies, 18 runs (9 atoms, 375 k-points): from 8 s (bands at 192 k-points) to 27 s (bands at 1,353 k-points) on 16 vCPUs, summing to 6.0 min.", "BoltzTraP2, band interpolation and Boltzmann transport, 4 runs (9 atoms, 9 bands): from 6 s (76 irreducible k-points) to 18 s (1,255 irreducible k-points) on 4 vCPUs (AMD EPYC), summing to 43 s.", "BoltzTraP2, band interpolation and Boltzmann transport, 2 runs (9 atoms, 9 bands): 2.4 min (3,472 irreducible k-points) and 6.3 min (9,470 irreducible k-points) on 32 vCPUs (AMD EPYC).", "Together these used 6.3 vCPU-hours."]}}